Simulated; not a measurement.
{"formula": "RbHgRhF6", "space_group": "P312", "property": "orbital make-up of the electronic states", "method": {"name": "r²SCAN, with Löwdin's projections of the states", "program": "our DFT code", "known_error": "In our tests on 61 crystals, our DFT code and VASP agreed within 0.05 eV on a centre and 1 point on a share nine times in ten, but another choice of orbitals often changes a share by 10 to 60% of itself, and typically moves a centre by 0.1 eV, or by 0.3 for an early metal's d and 0.7 for a metal's p."}, "notes": ["Our DFT code projects the states on free atoms' orbitals, made orthogonal by Löwdin's method, and our own script averages over energy, so counts and shares are approximate.", "A shell's centre is the mean energy of the middle 80% of its filled states, over all its element's atoms, and its marks are the means around their 10% and 90% points. Its count includes its share of the bonds, so a formally empty shell has one too.", "What a shell has below the lowest energy that is counted, as in the 2s bands of N, O and F, is left out, so its count can be short.", "Energies are from the valence-band top, and states are counted down to −12 eV, or −17 for Rb 4p and Hg 5d. A shell may have gaps between its marks, so its centre is a mean and needn't be a level. Weight in a distant band can pull a mark far out, and the centre too.", "The shares of the highest filled and the lowest empty state are means over any states that are degenerate with them. Those within 0.3 eV can differ, since a flatter band nearby can outweigh that state.", "These states are calculated without spin–orbit coupling, which would split Hg 5d and Rb 4p.", "The remaining notes are on the crystal's structure and ground state.", "In our tests on compounds of Rh, Ir, Pd, Pt or Au with oxygen or a halogen, the gap in r²SCAN was typically 30 to 50% narrower than HSE06's, which may itself be too wide."], "caution": "Some of these results are doubtful; see the notes after them.", "values": {"filled_shells": {"Rb 4p": {"electrons_per_atom": 6.0, "centre_eV": -8.99, "lower_mark_eV": -9.0, "upper_mark_eV": -8.6}, "Hg 5d": {"electrons_per_atom": 9.9, "centre_eV": -5.34, "lower_mark_eV": -6.5, "upper_mark_eV": -2.7}, "Rh 4d": {"electrons_per_atom": 7.0, "centre_eV": -1.78, "lower_mark_eV": -6.0, "upper_mark_eV": 0.0}, "F 2p": {"electrons_per_atom": 5.6, "centre_eV": -4.18, "lower_mark_eV": -6.1, "upper_mark_eV": -2.4}}, "shares_within_0.3_eV_of_the_valence_band_top_percent": {"Rh 4d": 73, "F 2p": 23, "the rest": 3}, "shares_within_0.3_eV_of_the_conduction_band_bottom_percent": {"F 2p": 20, "Rh 4d": 5, "the rest": 74}, "shares_of_the_highest_filled_state_percent": {"Rh 4d": 73, "F 2p": 25, "the rest": 1}, "shares_of_the_lowest_empty_state_percent": {"F 2p": 18, "Rh 4d": 3, "the rest": 78}}, "structure": {"cell": {"a": 5.828, "c": 5.783}, "sites": [["Rb", "1a", 0, 0, 0], ["Hg", "1d", "1/3", "2/3", 0.5], ["Rh", "1f", "2/3", "1/3", 0.5], ["F", "6l", 0.3885, 0.0445, 0.6878]], "relaxed_in": "r²SCAN", "starting_structure": "a calculated one from the Alexandria database"}, "ground_state": {"method": "r²SCAN", "program": "our DFT code", "energy_above_hull_meV_per_atom": 6, "magnetic_order": "none"}, "notes_on_the_results": {"notes": ["The highest energy at which Rb 4p holds most of the states is −8.89 eV, and the next band begins 2.25 eV above that.", "The rest of the states lies in shells that aren't named, such as most elements' outer s, or in no orbital, as between the atoms. At the conduction-band bottom it is so large that the named shells are a poor description. Most metals' empty p shells aren't projected on, so their neighbours' counts and shares take in part of that weight."]}, "run_times": {"this_property": ["Our DFT code, r²SCAN single point with density of states (9 atoms, 5×5×5 k-mesh, 1,210-point k-mesh for the density of states): 29 s on 16 vCPUs (Intel Xeon)."]}}